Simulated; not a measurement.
{"formula": "Cu2NiO3", "space_group": "Pmmn", "property": "altermagnetism and spin splitting", "method": {"name": "r²SCAN+U (U = 2.4 eV on Ni)", "program": "dft", "known_error": "Its classing of a given order agreed with a second analysis for all 137 antiferromagnets in our tests, so it is as sure as the calculated order and structure."}, "notes": ["The remaining notes are on the crystal's structure and ground state.", "r²SCAN binds monovalent Cu in oxides too weakly against divalent Cu and the metal, by about 0.1 eV for each Cu atom in our test against measurement. So it makes Cu₂O unstable against CuO and Cu, though the real one is stable.", "r²SCAN+U can choose the wrong magnetic order, or give one to a crystal that really has none."], "caution": "The crystal's structure or ground state is in some doubt; see the notes after the results.", "values": {"is_altermagnet": false, "largest_spin_moment_within_a_sphere_μB": 1.66, "best_other_order_less_best_altermagnet_meV_per_magnetic_atom": -102}, "structure": {"origin_choice": 2, "cell": {"a": 3.996, "b": 9.349, "c": 3.156}, "sites": [["Cu", "4e", 0.25, 0.5869, 0.1702], ["Ni", "2a", 0.25, 0.25, 0.3694], ["O", "2b", 0.25, 0.75, 0.5337], ["O", "4e", 0.25, 0.0969, 0.8837]], "relaxed_in": "r²SCAN+U (U = 2.4 eV on Ni)", "starting_structure": "a calculated one from the Open Quantum Materials Database"}, "ground_state": {"method": "r²SCAN+U", "program": "dft", "energy_above_hull_meV_per_atom": 47, "magnetic_order": "antiferromagnetic"}, "notes_on_the_results": {"notes": ["In the calculated order, spins are opposed in half of the Cu–Cu pairs at 2.79 Å and in half of the Cu–Ni pairs at 2.90 Å. The real crystal's pattern can be another.", "It isn't an altermagnet, since a translation takes one spin's atoms to the other's, which makes the two spins' bands the same at every k-point. Of the orders that were searched, the best altermagnet lies 102 meV per Cu or Ni atom higher. That compares the best order of each sort on the structure and k-points of the search's rougher runs, and so leaves out what each gains by relaxing.", "The remaining notes are on the crystal's structure and ground state.", "The crystal has moments on Cu, which has no U, and in our tests on such compounds the gap in r²SCAN+U was typically a third of HSE06's."]}}